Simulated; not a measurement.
{"property": "capture of carriers at a defect's level", "host": "tetragonal SrTiO₃", "formula": "SrTiO3", "space_group": "I4/mcm", "defect": "a vacancy of Ti", "symbol": "v_Ti", "level": "(0/-1)", "method": "Every value is calculated by DFT, and not measured, in our plane-wave PAW DFT code. Each is under its method's name: the screened hybrid HSE06; DD-r²SCAN, which is r²SCAN with a share of 1/ε∞ = 0.177 of unscreened exact exchange; the middle-range hybrid HISS; or plain r²SCAN, whose gap is too narrow. The cell has 130 sites, on r²SCAN's lattice, with one mean-value k-point and smooth cutoffs centred on 510 eV (HSE06 and HISS) and 540 eV (DD-r²SCAN and r²SCAN). Each charge's start came from a search of many sites, shapes and spins in r²SCAN and HSE06, on an earlier build. HSE06 relaxed those starts. To find two states that a downhill path joins, one charge's structure is then given the other charge and relaxed. Each method relaxed both states at those spins, and followed each along the line through the minima, with closed shells kept unpolarised. Lower electronic states were searched for at both minima's structures, and not at the other points. The points take a looser SCF tolerance than the default, which moved a test's energy by under 0.2 meV. Where the carrier leaves its orbital on the defect, the difference of the two curves is extended as a straight line. Levels have Kumagai and Oba's correction (Phys. Rev. B 89, 195205), and count from that method's own band edges. The ions beyond the cell are added, as a second vibration that a point charge displaces, to the relaxation energies, Huang–Rhys factors, light, barriers and cross-sections. Cross-sections follow Alkauskas, Yan and Van de Walle (Phys. Rev. B 90, 075202), on each method's anharmonic curves. All take HSE06's electron–phonon coupling with the bands within 26 meV of the edge, uncorrected for the cell's charge, and a point charge's Sommerfeld factor at HSE06's harmonic mean mass. That analysis is by our own code. There is no spin–orbit coupling, dispersion term, vibrational entropy or narrowing of the gap by vibrations.", "lab_check": {"result": "This kind missed most of the marks that were set before it was compared with measurements. Only its levels passed. The figures are HSE06's, mostly for Si, Ge and GaN, and no gate oxide or silicon nitride was checked.", "levels": "Passed in HSE06 and DD-r²SCAN, and missed in the other two. 55 of 57 were found, and missed by 0.13 eV on average (10% of the gap), and by up to 0.67. DD-r²SCAN's missed by 0.13, HISS's by 0.18 and r²SCAN's by 0.28. Differences within a host missed by 0.14 eV, which is 90% of their mean size, though those over 0.2 eV had the right sign in 93% of pairs. The only three in oxides (Ga₂O₃ and ZnO) were all about 0.4 eV too shallow (34 to 71% of their depth). HSE06's gaps of GaN and AlN are 8% too narrow, and the other hybrids' 5 to 16% too wide. Oxides' gaps may be further off.", "relaxation_energies": "Missed. 20 were too large by 0.17 eV on average (53% of the measured mean), as an offset and not a factor, and the other hybrids' were larger still. In GaN about 0.07 eV of that comes from how the measured ones are defined. Changes within a host were good to 28%, and those over 0.1 eV had the right sign in 96% of pairs. Ten phonon energies were 37% too low, largely as they leave out the ions beyond the cell.", "light": "Missed. All 16 energies were too low, by 0.45 eV on average (17%; DD-r²SCAN's missed by 12% and HISS's by 11%) and by up to 1.3 in ZnO, though changes over 0.2 eV within a host all had the right sign. Ten widths in GaN were within 11% on average, but their order was unreliable.", "cross_sections": "Missed badly. 30 of 44 got a value. The 16 that release under three times their relaxation energy were off by a median factor of 10, and by up to 10⁵. The other 14 were off by a median factor of about 6,000, and by up to 10¹⁰ or more, nearly all too low, as were all 7 at attractive centres.", "barriers": "Missed. The cross-sections' own had a value for only 11, which missed by 0.02 eV on average, or as much as their size. Of the 16 classical barriers on the curves, 8 were under 0.1 eV, and the rest were 0.12 to 2.3 eV. So a high barrier or a small cross-section here doesn't show that the real capture is slow."}, "known_error": "A random sample, of 69 levels of 25 defects, was repeated in HSE06 in a cell about twice as large, at one k-point. In gaps over 2 eV the levels moved by 0.3% of the gap on average, the relaxation energies by 1.5% of their mean and the barriers by 5% of theirs. In narrower gaps those were 1.3%, 7% and 27%, the last mostly in a few cases. Cross-sections typically moved under twofold, but at worst by over 10⁵ (in Ge). By the later, fuller set of those repeats, about one in nine distances between the minima, and one in seven Huang–Rhys factors, moved by 10% or more. Searching 26 crossings in all coordinates changed their barriers by about 20% of their mean, and lowered 5 by over 0.1 eV. In a small cell, VASP's HSE06 repeated 172 sums of the two relaxation energies to 0.3% of their mean in the wider gaps, and to 0.5% in the narrower. In one more it ended in another electronic state, and was 55% higher. A barrier that rests on an extended curve is rough. Searching 61 defects again, with three times the random moves, found a lower state at 7 of their 183 stable charges (4%).", "definitions": "Q is the mass-weighted distance along the straight line from the higher charge's minimum (x = 0) to the lower's (x = 1). A charge's relaxation energy is its energy at the other's structure above its own minimum. Its phonon energy is from the cell's curvature along Q about that minimum, and its Huang–Rhys factor counts the phonons in its relaxation. A barrier on the curves is the least classical energy at which the two states meet, with the carrier at its band's edge. Tunnelling or a crossing off the line can make a real activation energy far lower, and a repulsive centre's field adds to it. Marcus's is (released − λ)²/4λ, for the mean relaxation energy λ, where the two are within twofold. A capture is inverted if it releases more than the final charge's relaxation energy. Light's energies are vertical ones, between the level and that band's edge. They're given where they lie in the gap and both charges keep the carrier on the defect, and don't show that it glows. A width is at half height, for a Gaussian. It takes one vibration along the line for all those in the cell, and so is narrower than they would give wherever soft and stiff ones both take part. A cross-section is for direct capture by many phonons alone, into one final structure, and is the coefficient over √(3kT/m), with the density-of-states mass. It leaves out capture through excited or hydrogen-like states, other vibrations, Auger capture and light, so a real one can be far larger. The carrier is taken to be in its band, though many oxides trap holes by themselves. A host's atom between the sites, with an empty site beside it, has sometimes just swung aside by about 1 Å, with its bonds whole. A small v is a vacancy.", "notes_with_values_in_HSE06_unless_they_name_another_method": ["This host has a very soft polar vibration, so its values depend more than most on the cell and the lattice.", "Some of these results are doubtful; see the notes after them."], "band_gap_eV": {"HSE06": 3.35, "DD-r²SCAN": 3.75, "HISS": 4.06, "r²SCAN": 2.3}, "level_above_valence_band_eV": {"HSE06": -0.02, "DD-r²SCAN": -0.06, "HISS": 0.27, "r²SCAN": -0.38}, "distance_between_the_minima_u½Å": {"HSE06": 4.15, "DD-r²SCAN": 3.88, "HISS": 4.3, "r²SCAN": 3.14}, "longest_move_of_an_atom_Å": {"HSE06": 0.56, "DD-r²SCAN": 0.52, "HISS": 0.57, "r²SCAN": 0.44}, "part_of_each_relaxation_energy_from_ions_beyond_the_cell_eV": 0.31, "states": [{"charge": 0, "net_spin_μB": 0, "structure_in_HSE06": "A 6-fold site of Ti is empty. Of the host's other atoms, these have drawn together: O–O from 2.76 to 1.21 Å. Of the host's other atoms, these have drawn apart: Ti–O from 1.96 to 2.91 Å and Ti–O from 1.96 to 2.71 Å.", "relaxation_energy_eV": {"HSE06": 0.89, "DD-r²SCAN": 0.78, "HISS": 1.28, "r²SCAN": 0.43}, "phonon_energy_meV": {"HSE06": 18, "DD-r²SCAN": 20, "HISS": 22, "r²SCAN": 13}, "Huang_Rhys_factor": {"HSE06": 36.0, "DD-r²SCAN": 26.0, "HISS": 48.0, "r²SCAN": 12.0}}, {"charge": -1, "net_spin_μB": 1, "structure_in_HSE06": "One O lies between the sites, with 1 O at 1.30 Å and 2 Sr at 2.49 to 2.50 Å. A 6-fold site of O is empty, 1.22 Å from the O. A 6-fold site of Ti is empty, 1.50 Å from the O. The two empty sites are 1.96 Å apart.", "relaxation_energy_eV": {"HSE06": 1.27, "DD-r²SCAN": 1.16, "HISS": 1.6, "r²SCAN": 0.56}, "phonon_energy_meV": {"HSE06": 25, "DD-r²SCAN": 24, "HISS": 27, "r²SCAN": 18}, "Huang_Rhys_factor": {"HSE06": 42.0, "DD-r²SCAN": 38.0, "HISS": 50.0, "r²SCAN": 18.0}}], "electron_capture": {"reaction": "v_Ti(0) + e⁻ → v_Ti(-1)", "centre": "neutral", "energy_released_eV": {"HSE06": 3.38, "DD-r²SCAN": 3.81, "HISS": 3.79, "r²SCAN": 2.68}, "barrier_rests_on_an_extended_curve_in": "r²SCAN", "barrier_on_the_curves_eV": {"DD-r²SCAN": "over 2.5", "r²SCAN": "over 2.5"}, "Marcus's_barrier_eV": {"HSE06": 1.22, "DD-r²SCAN": 2.08, "HISS": 0.96, "r²SCAN": 2.4}, "emitted_light_eV": {"HSE06": 2.1, "DD-r²SCAN": 2.65, "HISS": 2.19, "r²SCAN": 2.12}, "its_width_at_0_K_eV": {"HSE06": 0.51, "DD-r²SCAN": 0.49, "HISS": 0.55, "r²SCAN": 0.41}, "direct_multiphonon_cross_section_at_300_K_cm²": {"HSE06": "under 1e-24", "HISS": "under 1e-24"}, "in_HSE06": {"coupling_eV_per_u½Å": 0.011, "coupling_taken_at": "v_Ti(0)", "Sommerfeld_factor_at_300_K": 1.0}}, "hole_capture": {"reaction": "v_Ti(-1) + h⁺ → v_Ti(0)", "centre": "attractive", "energy_released_eV": {"HSE06": -0.02, "DD-r²SCAN": -0.06, "HISS": 0.27, "r²SCAN": -0.38}, "Marcus's_barrier_eV": {"HSE06": 0.28, "DD-r²SCAN": 0.27, "HISS": 0.24, "r²SCAN": 0.38}, "absorbed_light_that_frees_the_carrier_eV": {"HSE06": 1.25, "DD-r²SCAN": 1.1, "HISS": 1.87, "r²SCAN": 0.18}, "doubts_on_the_cross_section": "An attractive centre often captures much faster through its hydrogen-like states.", "direct_multiphonon_cross_section_at_300_K_cm²": {"HSE06": 1.3e-19, "HISS": 8.5e-19}, "its_range_among_the_hybrids_in_decades": 0.8, "in_HSE06": {"coupling_eV_per_u½Å": 0.013, "coupling_taken_at": "v_Ti(0)", "Sommerfeld_factor_at_300_K": 1.3, "coefficient_at_300_K_cm³_per_s": 8.8e-13, "cross_section_cm²": {"150 K": 5.4e-23, "450 K": 2.5e-18}, "its_activation_energy_near_300_K_eV": 0.22}}, "agreement_between_methods": {"the_level_lies": {"outside the gap": "HSE06, DD-r²SCAN and r²SCAN", "in the gap's lower half": "HISS"}, "the_lower_barrier_on_the_curves_is": {"the hole's": "HSE06, DD-r²SCAN, HISS and r²SCAN"}, "the_electron's_capture_is": {"inverted": "HSE06, DD-r²SCAN, HISS and r²SCAN"}, "the_hole's_capture_is": {"not inverted": "HSE06, DD-r²SCAN, HISS and r²SCAN"}, "range_of_λ_among_the_hybrids_as_percent_of_its_mean": 40}, "atoms_in_HSE06": {"orbital_that_takes_the_carrier": "By Löwdin's projections at x = 0.4 and one k-point, which can make like atoms differ, it has 39% on O1 (mostly p) and 39% on O2 (mostly p), and 3% on the half of the atoms that is furthest from the defect.", "bonds_and_near_distances_that_change_most_Å_from_0_to_-1": ["Ti1–O1 2.907 → 2.403", "O4–O1 3.324 → 3.783", "Sr4–O1 3.208 → 2.766", "O4–O2 2.749 → 3.190", "Sr3–O2 3.066 → 3.479", "Sr5–O1 3.244 → 2.846", "Sr6–O2 3.102 → 3.466", "Sr7–O2 2.828 → 2.495", "O6–O1 2.509 → 2.777"], "shortest_distances_between_a_vacancy's_neighbours_Å": ["O–O 1.21 → 1.30 (2.76 in the perfect crystal)", "O–O 2.57 → 2.67 (2.77 in the perfect crystal)", "O–O 2.57 → 2.68 (2.77 in the perfect crystal)", "O–O 2.50 → 2.76 (2.77 in the perfect crystal)", "O–O 2.51 → 2.78 (2.77 in the perfect crystal)", "O–O 2.82 → 2.85 (2.76 in the perfect crystal)"], "columns": "atom | place at x = 0, in Å from the defect's middle | move to x = 1, in Å | moments at x = 0 and 1, in μB | Bader charges likewise", "nearest_atoms": ["O1 | -0.49 1.18 -0.02 | -0.54 0.11 -0.03 | 0.00 0.41 | -0.11 -0.48", "O2 | 0.72 1.20 0.02 | -0.46 0.29 -0.03 | 0.00 0.49 | -0.15 -0.39", "O3 | -1.54 -1.43 -0.02 | 0.06 -0.09 0.01 | 0.00 0.01 | -1.24 -1.24", "O4 | 1.58 -1.42 0.08 | 0.03 0.01 0.00 | 0.00 0.00 | -1.24 -1.24", "Sr1 | 0.00 -2.54 1.82 | 0.01 -0.03 0.00 | 0.00 0.00 | 1.65 1.64", "Sr2 | 0.02 -2.55 -1.86 | 0.01 -0.04 -0.01 | 0.00 0.00 | 1.65 1.64", "Sr3 | 2.70 -0.04 2.01 | -0.04 0.00 -0.02 | 0.00 0.00 | 1.64 1.64", "Sr4 | -2.72 -0.01 -1.99 | 0.10 0.04 0.07 | 0.00 0.00 | 1.64 1.64", "Sr5 | -2.73 -0.04 1.99 | 0.10 0.04 -0.07 | 0.00 0.00 | 1.64 1.64", "Sr6 | 2.71 -0.03 -2.02 | -0.04 0.01 0.03 | 0.00 0.00 | 1.64 1.64", "Sr7 | -0.03 2.88 -2.12 | -0.01 -0.04 0.04 | 0.00 0.01 | 1.62 1.63", "Ti1 | -2.84 2.89 0.02 | 0.03 0.02 0.00 | 0.00 0.01 | 2.32 2.34"]}, "curves_in_HSE06": {"columns": "x | Q in u½Å | the cell's energy in eV above its own minimum, of v_Ti(0) | of v_Ti(-1). Brackets mark a point that the curve leaves out, as one charge's electrons are changing their state there or before it, and a dash one that wasn't obtained.", "points": ["-1.80 | -7.48 | 2.613 | 5.233", "-1.37 | -5.68 | 1.425 | 3.901", "-0.93 | -3.86 | 0.622 | 2.812", "-0.47 | -1.95 | 0.150 | 1.816", "0.00 | 0.00 | 0.000 | 0.960", "0.20 | 0.83 | 0.026 | 0.653", "0.40 | 1.66 | 0.101 | 0.390", "0.60 | 2.49 | 0.222 | 0.184", "0.80 | 3.32 | 0.383 | 0.049", "1.00 | 4.15 | 0.576 | 0.000", "1.34 | 5.58 | (0.972) | 0.168", "1.64 | 6.81 | (1.406) | 0.623", "1.94 | 8.05 | (2.007) | 1.409", "2.25 | 9.36 | – | 2.580"]}, "host_crystal": {"primitive_cell_Å": ["-5.5178 0.0000 0.0000", "0.0000 -5.5178 0.0000", "2.7589 2.7589 3.9129"], "supercell_matrix": [[-2, 1, 0], [-1, -1, 1], [2, 1, 3]], "nearest_image_Å": 12.3, "means_over_directions_in_r²SCAN": {"optical_permittivity": 5.65, "static_permittivity": 335.0, "mean_longitudinal_optical_phonon_meV": 91}, "masses_of_one_band_and_valley_in_HSE06": {"electron": {"density_of_states": 1.0, "harmonic_mean": 0.59}, "hole": {"density_of_states": 3.2, "harmonic_mean": 1.2}}}, "notes_on_the_results": {"notes_with_values_in_HSE06_unless_they_name_another_method": ["This v_Ti(0) lies 1.36 eV above the lowest that was found at that charge, and so is metastable. The level between the two charges' lowest states is at 1.33 eV from the valence band's edge.", "At its own structure v_Ti(0) has a lower electronic state than the one whose values are given: by 0.98 eV in HSE06 (net spin 2 μB), 0.69 eV in DD-r²SCAN (net spin 2 μB), 1.09 eV in HISS (net spin 2 μB) and 0.48 eV in r²SCAN (net spin 2 μB).", "At the other charge's structure v_Ti(0) has a lower electronic state than the one whose values are given: by 0.67 eV in HSE06 (net spin 2 μB), 0.80 eV in DD-r²SCAN (net spin 2 μB), 0.79 eV in HISS (net spin 2 μB) and 0.52 eV in r²SCAN (net spin 2 μB).", "v_Ti(-1) is never the lowest charge (a negative U), by at least 0.14 eV: 0 and -4 are equal at 1.19 eV from the valence band's edge.", "In HSE06, DD-r²SCAN and r²SCAN the level lies outside the gap, so one of the two charges would give up its carrier to a band.", "In DD-r²SCAN and r²SCAN an atom ended over 0.25 Å from its start, so the values are for another structure than HSE06's.", "With no defect, this host traps two holes in HSE06 as an O–O bond, and this level is little deeper than that, if at all. ", "In the search for starts, HSE06's perfect cell of this host gained energy by distorting, and a defect's two charges may take unequal parts of that gain."]}, "run_times": ["HSE06 relaxation and search for lower electronic states in our DFT code, 4 runs (129 atoms): 25 to 58 s each on one H100.", "HSE06 in our DFT code: both charges' relaxations, the points of both curves, and the searches for lower electronic states (129 atoms): 262 s on one H100.", "HSE06 relaxation of the perfect supercell, and band edges in the primitive cell, in our DFT code (130 atoms): 22 s on one H100.", "HSE06 electron–phonon couplings with the band edges in our DFT code (129 atoms): 51 s on one H100.", "DD-r²SCAN in our DFT code: both charges' relaxations, the points of both curves, and the searches for lower electronic states (129 atoms): 330 s on one H100.", "DD-r²SCAN relaxation of the perfect supercell, and band edges in the primitive cell, in our DFT code (130 atoms): 32 s on one H100.", "HISS in our DFT code: both charges' relaxations, the points of both curves, and the searches for lower electronic states (129 atoms): 342 s on one H100.", "HISS relaxation of the perfect supercell, and band edges in the primitive cell, in our DFT code (130 atoms): 38 s on one H100.", "r²SCAN in our DFT code: both charges' relaxations, the points of both curves, and the searches for lower electronic states (129 atoms): 1,241 s on 32 vCPUs (AMD EPYC 9755).", "r²SCAN relaxation of the perfect supercell, and band edges in the primitive cell, in our DFT code (130 atoms): 18 s on 32 vCPUs (Intel Xeon)."]}